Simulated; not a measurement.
{"formula": "BaAgScF6", "space_group": "P-31c", "property": "refractive index and optical absorption", "method": {"name": "r²SCAN by independent particles, moved to HSE06's gap, without excitons, local fields, phonons or spin–orbit coupling", "program": "dft", "known_error": "In our tests on 54 crystals with direct gaps over 1.2 eV, it missed the refractive index measured below the gap by 3% on average, while Abbe numbers were about a quarter too high, and absorption near the edge was often only half the measured."}, "notes": ["The onsets rest on HSE06's gap, which is too narrow in such halides, and leave out excitons, which lower a real edge and so take back part of that error. In our tests on five, that gap lay from 1.5 eV under the measured edge of absorption to 0.3 above it.", "The remaining notes are on the crystal's structure and ground state.", "r²SCAN puts Cu's and Ag's filled d levels too high, so such a compound's gap is typically 1 to 2 eV too narrow, and can close."], "caution": "Some of these results are doubtful; see the notes after them.", "structure": {"cell": {"a": 5.916, "c": 10.698}, "sites": [["Ag", "2c", "1/3", "2/3", 0.25], ["Ba", "2b", 0, 0, 0], ["Sc", "2d", "2/3", "1/3", 0.25], ["F", "12i", 0.0542, 0.3837, 0.6423]], "relaxed_in": "r²SCAN", "starting_structure": "a calculated one from the Alexandria database"}, "values": {"refractive_index_at_long_wavelengths": 1.49, "electronic_permittivity": 2.22, "refractive_index_at_589_nm": 1.5, "refractive_index_at_589_nm_by_polarisation": {"across c": 1.5, "along c": 1.49}, "birefringence_at_long_wavelengths": 0.01, "birefringence_at_589_nm": 0.011, "abbe_number": 73, "onset_of_direct_absorption_at_1_per_μm_eV": 6.58, "onset_above_band_gap_eV": 1.35, "onset_of_direct_absorption_at_10_per_μm_eV": 8.45, "direct_absorption_at_589_nm_per_μm": 0, "efficiency_of_an_ideal_solar_cell_0.5_μm_thick_by_direct_absorption_percent": 0.0}, "ground_state": {"method": "r²SCAN", "program": "dft", "energy_above_hull_meV_per_atom": 68, "magnetic_order": "none"}, "notes_on_the_results": {"notes": ["Every transition is moved up by 1.53 eV, which makes the least direct gap 5.23 eV, as in HSE06. That is also its band gap.", "The transition across r²SCAN's least direct gap, at Γ, is forbidden or nearly so: its Kane energy 2|p|²/m is under 0.01 eV. The first transition at that point whose mean Kane energy is 1 eV or more lies 2.91 eV higher.", "Direct absorption that is under 1 per μm, but can still matter in a thick piece, begins at the least direct gap of 5.23 eV.", "Some polarisation reaches 1 per μm at 6.37 eV, and at 6.81 eV all of them do, a spread of 0.44 eV. By axis, it is first reached at 6.37 eV across c and 6.79 eV along c. In between, the strongest absorption falls back to 0.35 per μm, at 6.77 eV.", "Up to 12 eV, the mean ε₂, smoothed, has peaks of 0.20 at 6.9 eV and 2.8 at 10.0 eV.", "Spin–orbit coupling, which is left out, narrows the band gap by 0.09 eV, and may move the onsets by as much."]}, "run_times": {"this_property": ["HSE06 single point (18 atoms, 32 k-points): 17 s on 16 vCPUs (AMD EPYC).", "r²SCAN single point with independent-particle optics, 2 runs (18 atoms, 75 k-points): 19 s (1 k-point for the optics, 55 empty bands) and 8.2 min (85 empty bands) on 4 vCPUs (AMD EPYC).", "Together these used 38 vCPU-minutes."]}}